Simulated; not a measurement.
{"formula": "C7H15BF3N3O3S", "space_group": "P-1", "property": "Bader charges", "method": {"name": "r²SCAN+rVV10, with Bader's analysis of the density", "program": "our DFT code", "known_error": "In our tests on over 100 crystals, our DFT code's and VASP's mean charges of an element differed by 0.01 e in the median, and by about 0.3 e at most, in perchlorates, where our DFT code's match a calculation with all the electrons."}, "notes": ["Sites are numbered by element in the order of the structure's list, and are given only where an element's atoms differ by 0.05 e or more.", "A Bader charge is not an oxidation state: in a salt it's usually smaller, and in an alloy it also counts how the atoms share the space.", "Our own script averages the atoms' charges, and gives any maximum of the density on a bond between two like atoms of a non-metal or metalloid to those atoms.", "The remaining notes are on the crystal's structure and ground state.", "In a crystal of molecules, the gap in r²SCAN+rVV10 was typically 35 to 45% narrower than by G₀W₀ in our tests."], "caution": "The crystal's structure or ground state is in some doubt; see the notes after the results.", "values": {"mean_charges_e": {"C": 0.67, "H": 0.01, "B": 1.92, "O": -1.4, "N": -1.32, "S": 3.52, "F": -0.68}, "charges_of_unlike_sites_e": {"C1": 0.31, "C2": 0.42, "C3": 0.33, "C4": 1.09, "C5": 1.79, "C6": 0.4, "C7": 0.33, "H1": -0.65, "H2": 0.09, "H3": -0.65, "H4": 0.06, "H5": 0.15, "H6": -0.65, "H7": 0.11, "H8": 0.06, "H9": 0.44, "H10": 0.06, "H11": 0.48, "H12": 0.23, "H13": 0.17, "H14": 0.06, "H15": 0.12, "N1": -1.34, "N2": -1.29, "N3": -1.34}, "mean_basin_volumes_Å3": {"C": 8.5, "H": 6.6, "B": 3.2, "O": 18.0, "N": 11.0, "S": 4.9, "F": 14.7}}, "structure": {"cell": {"a": 8.462, "b": 9.229, "c": 9.811, "alpha": 114.37, "beta": 91.19, "gamma": 117.34}, "sites": [["C", "2i", -0.0339, 0.1312, 0.2096], ["C", "2i", 0.1743, 0.9565, 0.5925], ["C", "2i", 0.2378, 0.6428, 0.2225], ["C", "2i", 0.3294, 0.1445, 0.8371], ["C", "2i", 0.3046, 0.5477, 0.6037], ["C", "2i", 0.332, 0.1001, 0.5983], ["C", "2i", 0.3958, 0.6108, 0.1846], ["H", "2i", 0.0583, 0.8704, 0.2839], ["H", "2i", 0.0825, 0.9211, 0.9137], ["H", "2i", 0.0281, 0.2331, 0.9452], ["H", "2i", -0.0098, 0.2711, 0.2723], ["H", "2i", 0.061, 0.8389, 0.4954], ["H", "2i", 0.1055, 0.4037, 0.85], ["H", "2i", 0.0916, 0.1298, 0.2329], ["H", "2i", 0.1152, 0.51, 0.193], ["H", "2i", 0.1785, 0.6418, 0.0191], ["H", "2i", 0.2683, 0.7354, 0.3458], ["H", "2i", 0.3045, 0.8506, 0.1648], ["H", "2i", 0.3681, 0.2017, 0.9615], ["H", "2i", 0.3833, 0.1292, 0.5074], ["H", "2i", 0.3734, 0.5396, 0.0591], ["H", "2i", 0.4032, 0.5237, 0.2298], ["B", "2i", 0.0157, 0.7402, 0.1572], ["O", "2i", 0.3465, 0.7814, 0.8861], ["O", "2i", 0.385, 0.2388, 0.1828], ["O", "2i", 0.504, 0.097, 0.2852], ["N", "2i", 0.1765, 0.9869, 0.742], ["N", "2i", 0.1936, 0.7214, 0.1336], ["N", "2i", 0.4261, 0.2165, 0.7526], ["S", "2i", 0.4581, 0.7746, 0.7763], ["F", "2i", 0.133, 0.5164, 0.578], ["F", "2i", 0.2963, 0.4081, 0.6207], ["F", "2i", 0.3626, 0.542, 0.4763]], "relaxed_in": "r²SCAN+rVV10", "starting_structure": "a measured one from the Crystallography Open Database"}, "ground_state": {"method": "r²SCAN+rVV10", "program": "our DFT code", "energy_above_hull_meV_per_atom": 362, "magnetic_order": "none"}, "notes_on_the_results": {"notes": ["The remaining notes are on the crystal's structure and ground state.", "The crystal's relaxation moved far from the starting structure.", "Its volume ends 6% smaller than in the measured structure from which it began. The calculation leaves out thermal and zero-point expansion."]}, "run_times": {"this_property": ["Our DFT code, r²SCAN+rVV10 single point with Bader charges (66 atoms, 80 k-points): 36 s on 16 vCPUs (AMD EPYC)."]}}